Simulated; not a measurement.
{"formula": "BaPd4P2", "space_group": "P4_2/mnm", "property": "electric field gradients and quadrupole couplings", "method": {"name": "r²SCAN", "program": "dft", "known_error": "In our tests on 74 crystals, 83 quadrupole couplings of various elements lay typically 10% from the measured ones, and within 25% four times in five, though small ones can be far off."}, "notes": ["The gradients are for atoms at rest. Vzz is the tensor's principal value of largest size. A coupling is the size of eQVzz/h, for the isotope's tabulated quadrupole moment Q (Stone, IAEA, INDC(NDS)-0833, 2021)."], "caution": "Some of these results are doubtful; see the notes after them.", "values": {"sites": {"Ba": {"Vzz_1e21_V_per_m2": 13.7, "asymmetry": 0.15, "Vzz_axis": "along c", "isotope": "137Ba", "quadrupole_coupling_size_MHz": 78.3, "highest_NQR_line_MHz": 39.3}, "Pd": {"Vzz_1e21_V_per_m2": null}, "P": {"Vzz_1e21_V_per_m2": -5.21, "asymmetry": 0.42}}}, "structure": {"cell": {"a": 8.271, "c": 3.63}, "sites": [["Ba", "2a", 0, 0, 0], ["Pd", "8i", 0.158, 0.598, 0], ["P", "4f", 0.2761, 0.2761, 0]], "relaxed_in": "r²SCAN", "starting_structure": "a guess, made by putting other elements into a known structure and scaling its cell"}, "ground_state": {"method": "r²SCAN", "program": "dft", "energy_above_hull_meV_per_atom": 70, "magnetic_order": "none"}, "notes_on_the_results": {"notes": ["In 10²¹ V/m², Vzz comes out as +4.25 (asymmetry 0.52) at Pd. That isn't given as a value, since it's what is left of large parts that cancel, on which our codes have disagreed.", "At P, a coarser mesh of k-points may change the gradient by up to a quarter, or by 0.04 × 10²¹ V/m² where it is small.", "The remaining notes are on the crystal's structure and ground state.", "Another structure of this formula, one from Alexandria in space group Cmmm, lies 36 meV per atom below the crystal."]}, "run_times": {"this_property": ["r²SCAN single point with electric field gradients (14 atoms, 792 k-points): 17 s on 16 vCPUs (Intel Xeon).", "r²SCAN single point with electric field gradients (14 atoms, 350 k-points): 41 s on 4 vCPUs (Intel Xeon).", "Together these used 7.3 vCPU-minutes."]}}